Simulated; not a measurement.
{"formula": "Sr4Se3S", "space_group": "P4/mmm", "property": "refractive index and optical absorption", "method": {"name": "r²SCAN+rVV10 by independent particles, moved to HSE06's gap, without excitons, local fields, phonons or spin–orbit coupling", "program": "dft", "known_error": "In our tests on 54 crystals with direct gaps over 1.2 eV, it missed the refractive index measured below the gap by 3% on average, while Abbe numbers were about a quarter too high, and absorption near the edge was often only half the measured."}, "notes": ["The onsets share the error of HSE06's gap. In our tests on 150 semiconductors to which it gave 1 to 4 eV, HSE06 missed the measured gap by 0.3 eV on average, and was up to about 1 eV too narrow in ionic ones.", "The remaining notes are on the crystal's structure and ground state.", "The gap in r²SCAN+rVV10 is typically 20 to 30% too narrow, by our tests."], "caution": "Some of these results are doubtful; see the notes after them.", "values": {"refractive_index_at_long_wavelengths": 2.15, "electronic_permittivity": 4.62, "refractive_index_at_589_nm": 2.25, "birefringence_at_long_wavelengths": 0.001, "birefringence_at_589_nm": 0.001, "abbe_number": 15, "onset_of_direct_absorption_at_1_per_μm_eV": 3.65, "onset_above_band_gap_eV": 0.55, "onset_of_direct_absorption_at_10_per_μm_eV": 3.85, "direct_absorption_at_589_nm_per_μm": 0, "efficiency_of_an_ideal_solar_cell_0.5_μm_thick_by_direct_absorption_percent": 0.8}, "structure": {"cell": {"a": 4.377, "c": 12.371}, "sites": [["Sr", "1a", 0, 0, 0], ["Sr", "1b", 0, 0, 0.5], ["Sr", "2h", 0.5, 0.5, 0.2549], ["Se", "1c", 0.5, 0.5, 0], ["Se", "2g", 0, 0, 0.2516], ["S", "1d", 0.5, 0.5, 0.5]], "relaxed_in": "r²SCAN+rVV10", "starting_structure": "a calculated one from the Open Quantum Materials Database"}, "ground_state": {"method": "r²SCAN+rVV10", "program": "dft", "energy_above_hull_meV_per_atom": 8, "magnetic_order": "none"}, "notes_on_the_results": {"notes": ["Every transition is moved up by 0.49 eV, which makes the least direct gap 3.10 eV, as in HSE06. That is also its band gap.", "The transition across r²SCAN+rVV10's least direct gap, at Γ, is forbidden or nearly so: its Kane energy 2|p|²/m is under 0.01 eV. The first transition at that point whose mean Kane energy is 1 eV or more lies 0.42 eV higher.", "Direct absorption that is under 1 per μm, but can still matter in a thick piece, begins at the least direct gap of 3.10 eV.", "Some polarisation reaches 1 per μm at 3.57 eV, and at 3.69 eV all of them do, a spread of 0.12 eV. By axis, it is first reached at 3.57 eV across c and 3.69 eV along c.", "Up to 10 eV, the mean ε₂, smoothed by 0.1 eV, has peaks of 7.1 at 6.8 eV and 6.9 at 7.7 eV.", "Sunlight (AM1.5G) offers 1.4 mA/cm² above the band gap of 3.10 eV, of which a film 500 nm thick on a mirror, with no reflection at its front, absorbs 0.3. With only the radiative loss of a perfect absorber with that gap, a film's efficiency would be 0.8%.", "Spin–orbit coupling, which is left out, narrows the least direct gap by 0.14 eV, and may move the onsets by as much."]}, "run_times": {"this_property": ["HSE06 single point with band energies (8 atoms, 36 k-points, bands at 1 k-point): 14 s on 16 vCPUs (Intel Xeon).", "r²SCAN+rVV10 single point with independent-particle optics (8 atoms, 100 k-points, 50-point k-mesh for the optics, 110 bands, k·p interpolation between the k-points): 1.8 min on 4 vCPUs (Intel Xeon).", "r²SCAN+rVV10 single point with independent-particle optics (8 atoms, 100 k-points, 1 k-point for the optics, 39 empty bands): 23 s on 4 vCPUs (Intel Xeon).", "Together these used 12 vCPU-minutes."]}}